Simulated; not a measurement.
{"formula": "C20H18O2", "space_group": "P-1", "property": "orbital make-up of the electronic states", "method": {"name": "r²SCAN+rVV10, with Löwdin's projections of the states", "program": "our DFT code", "known_error": "In our tests on 61 crystals, our DFT code and VASP agreed within 0.05 eV on a centre and 1 point on a share nine times in ten, but another choice of orbitals often changes a share by 10 to 60% of itself, and typically moves a centre by 0.1 eV, or by 0.3 for an early metal's d and 0.7 for a metal's p."}, "notes": ["Our DFT code projects the states on free atoms' orbitals, made orthogonal by Löwdin's method, and our own script averages over energy, so counts and shares are approximate.", "A shell's centre is the mean energy of the middle 80% of its filled states, over all its element's atoms, and its marks are the means around their 10% and 90% points. Its count includes its share of the bonds, so a formally empty shell has one too.", "What a shell has below the lowest energy that is counted, as in the 2s bands of N, O and F, is left out, so its count can be short.", "Energies are from the valence-band top, and states are counted down to −12 eV. A shell may have gaps between its marks, so its centre is a mean and needn't be a level. Weight in a distant band can pull a mark far out, and the centre too.", "The shares of the highest filled and the lowest empty state are means over any states that are degenerate with them. Those within 0.3 eV can differ, since a flatter band nearby can outweigh that state.", "The rest of the states lies in shells that aren't named, such as most elements' outer s, or in no orbital, as between the atoms.", "The remaining notes are on the crystal's structure and ground state.", "In a crystal of molecules, the gap in r²SCAN+rVV10 was typically 35 to 45% narrower than by G₀W₀ in our tests."], "structure": {"cell": {"a": 7.559, "b": 9.067, "c": 10.919, "alpha": 84.6, "beta": 84.79, "gamma": 69.09}, "sites": [["C", "2i", -0.0054, 0.2719, 0.1012], ["C", "2i", 0.0155, 0.3889, 0.7616], ["C", "2i", 0.0349, 0.3152, 0.231], ["C", "2i", 0.056, 0.734, 0.2232], ["C", "2i", 0.0996, 0.4576, 0.2111], ["C", "2i", 0.1431, 0.6003, 0.5617], ["C", "2i", 0.1512, 0.6483, 0.6879], ["C", "2i", 0.1693, 0.0591, 0.3705], ["C", "2i", 0.1764, 0.1738, 0.0314], ["C", "2i", 0.1962, 0.1726, 0.2828], ["C", "2i", 0.242, 0.7066, 0.1782], ["C", "2i", 0.2837, 0.4876, 0.5062], ["C", "2i", 0.2854, 0.4318, 0.1635], ["C", "2i", 0.3233, 0.9308, 0.4114], ["C", "2i", 0.3411, 0.23, 0.0087], ["C", "2i", 0.3555, 0.5554, 0.147], ["C", "2i", 0.381, 0.1516, 0.2333], ["C", "2i", 0.4045, 0.2676, 0.1306], ["C", "2i", 0.4654, 0.9753, 0.7242], ["C", "2i", 0.4936, 0.085, 0.6342], ["H", "2i", 0.0154, 0.6641, 0.5132], ["H", "2i", 0.0334, 0.1481, 0.7526], ["H", "2i", 0.0277, 0.0703, 0.4079], ["H", "2i", 0.0684, 0.616, 0.9545], ["H", "2i", 0.0882, 0.8968, 0.9371], ["H", "2i", 0.1603, 0.3644, 0.7251], ["H", "2i", 0.1906, 0.7538, 0.6812], ["H", "2i", 0.2661, 0.557, 0.7357], ["H", "2i", 0.276, 0.4592, 0.413], ["H", "2i", 0.2968, 0.8027, 0.1677], ["H", "2i", 0.3014, 0.3361, 0.9454], ["H", "2i", 0.3003, 0.8432, 0.4794], ["H", "2i", 0.3244, 0.9863, 0.7631], ["H", "2i", 0.4126, 0.4214, 0.5524], ["H", "2i", 0.3733, 0.1815, 0.5986], ["H", "2i", 0.4572, 0.1368, 0.9643], ["H", "2i", 0.4467, 0.7438, 0.8849], ["H", "2i", 0.5008, 0.5307, 0.1102], ["O", "2i", 0.1305, 0.8111, 0.8817], ["O", "2i", 0.1871, 0.0461, 0.9981]], "relaxed_in": "r²SCAN+rVV10", "starting_structure": "a measured one from the Crystallography Open Database"}, "values": {"filled_shells": {"C 2p": {"electrons_per_atom": 2.8, "centre_eV": -4.29, "lower_mark_eV": -8.8, "upper_mark_eV": -0.5}, "H 1s": {"electrons_per_atom": 0.7, "centre_eV": -5.13, "lower_mark_eV": -9.1, "upper_mark_eV": -2.3}, "O 2p": {"electrons_per_atom": 4.6, "centre_eV": -3.7, "lower_mark_eV": -7.8, "upper_mark_eV": -0.7}}, "shares_within_0.3_eV_of_the_valence_band_top_percent": {"C 2p": 90, "O 2p": 6, "H 1s": 2, "the rest": 1}, "shares_within_0.3_eV_of_the_conduction_band_bottom_percent": {"C 2p": 61, "O 2p": 25, "H 1s": 8, "the rest": 6}, "shares_of_the_highest_filled_state_percent": {"C 2p": 92, "O 2p": 4, "H 1s": 2, "the rest": 1}, "shares_of_the_lowest_empty_state_percent": {"C 2p": 56, "O 2p": 26, "H 1s": 12, "the rest": 7}}, "ground_state": {"method": "r²SCAN+rVV10", "program": "our DFT code", "energy_above_hull_meV_per_atom": 181, "magnetic_order": "none"}, "run_times": {"this_property": ["Our DFT code, r²SCAN+rVV10 single point with density of states (80 atoms, 36 k-points, 280-point k-mesh for the density of states): 2.2 min on 16 vCPUs (AMD EPYC)."]}}